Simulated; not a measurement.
{"formula": "RhPt2Cu", "space_group": "R-3m", "property": "relaxed structure and formation energy", "method": {"name": "r²SCAN", "program": "dft", "known_error": "On alloys and other crystals with few anions or none in our tests, it missed measured formation enthalpies by 0.05 eV per atom and volumes by 1.5% on average. Its competing phases and elements may have used any of our builds. Put on one zero, their energies agreed within 0.13 meV per atom in nine of ten, but about one magnetic run in fifty ended in another state."}, "notes": ["A learned potential took the relaxation's first steps, and DFT finished it. No distortion of lower symmetry was looked for, except any that an order of spins or orbitals brings, so the crystal may be unstable against one.", "The values with spin–orbit coupling rest on a further run, with no atom moved and the spins started along c. All the others leave it out.", "The hull is built from a list of measured and predicted phases of these elements, in the same method. Most of those were relaxed by a learned potential and then loosely by DFT, which in a few left the potential's cell as it was.", "In our tests the cohesive energies of 22 transition metals missed by 0.4 eV per atom on average, and a compound carries its elements' errors in proportion.", "The states at the Fermi level are averaged over about 0.1 eV.", "The formation energy is relative to fcc Rh, fcc Pt and fcc Cu.", "The magnetic orders were compared without spin–orbit coupling, which is strong on Rh, and can change which is lowest."], "caution": "Some of these results are doubtful; see the notes after them.", "structure": {"cell": {"a": 2.724, "c": 26.338}, "sites": [["Rh", "3a", 0, 0, 0], ["Pt", "6c", 0, 0, 0.2471], ["Cu", "3b", 0, 0, 0.5]], "relaxed_in": "r²SCAN", "before_relaxation": {"source": "a calculated one from the Alexandria database", "space_group": "R-3m", "cell": {"a": 2.745, "c": 26.728}, "sites": [["Rh", "3a", 0, 0, 0], ["Pt", "6c", 0, 0, 0.2472], ["Cu", "3b", 0, 0, 0.5]]}}, "values": {"formation_energy_eV_per_atom": -0.072, "energy_above_hull_meV_per_atom": 48, "cohesive_energy_eV_per_atom": 5.25, "band_gap_eV": 0.0, "states_at_fermi_level_per_eV_per_atom": 1.09, "unenhanced_sommerfeld_coefficient_mJ_per_K2_per_mol_of_atoms": 2.56, "density_g_per_cm3": 16.39, "volume_Å3_per_atom": 14.1, "magnetic_order": "ferromagnetic", "kind_of_order_is_decided_in_this_method": true, "net_moment_μB_per_formula_unit": 0.9, "formation_energy_with_spin_orbit_eV_per_atom": -0.071, "band_gap_with_spin_orbit_eV": 0.0, "states_at_fermi_level_with_spin_orbit_per_eV_per_atom": 1.06, "dimensions_of_bonding": 3, "is_polar": false, "nearest_neighbours_Å": {"Pt–Cu": 2.64, "Rh–Rh": 2.72}, "neighbours": {"Rh": "6 Rh at 2.72 Å and 6 Pt at 2.76 Å [cuboctahedron]", "Pt": "3 Cu at 2.64 Å, 6 Pt at 2.72 Å and 3 Rh at 2.76 Å [cuboctahedron]", "Cu": "6 Pt at 2.64 Å and 6 Cu at 2.72 Å [cuboctahedron]"}, "lowest_mixture_of_other_formulas": [{"formula": "Pt3Cu", "space_group": "Cmmm", "share_of_atoms": 0.438, "formation_energy_eV_per_atom": -0.141, "structure_is_from": "Alexandria"}, {"formula": "PtCu", "space_group": "R-3m", "share_of_atoms": 0.281, "formation_energy_eV_per_atom": -0.184, "structure_is_from": "the Materials Project"}, {"formula": "Rh8Pt", "space_group": "I4/mmm", "share_of_atoms": 0.281, "formation_energy_eV_per_atom": -0.012, "structure_is_from": "Alexandria"}], "energy_above_that_mixture_meV_per_atom": 45}, "notes_on_the_results": {"notes": ["The crystal lies 48 meV per atom above another structure of this formula, one from Alexandria in space group Cmmm. That structure has a formation energy of −0.120 eV per atom and 14.0 Å³ per atom, and is listed with 4 atoms in its primitive cell. On its own mesh of k-points, that structure's gap is zero in r²SCAN.", "DFT often gives a metal weak moments that the real one lacks, so this one's may not be real."]}, "run_times": {"relaxation_and_ground_state": ["The learned potential PET-MAD, first guess at the structure, which DFT may not use (4 atoms): 15 s on 4 vCPUs (AMD EPYC).", "r²SCAN single point, 6 runs: from 6 s (4 atoms, 784 k-points, light settings) to 15 s (4 atoms, 1,600 k-points, spin-polarised, light settings) on 4 vCPUs, summing to 61 s.", "r²SCAN single point (8 atoms, 1,728 k-points, spin-polarised): 19 s on 16 vCPUs (AMD EPYC).", "r²SCAN relaxation (4 atoms, 784 k-points, spin-polarised, 7 steps): 30 s on 4 vCPUs (Intel Xeon).", "r²SCAN relaxation, 2 runs (spin-polarised): 27 s (4 atoms, 3,456 k-points, 5 steps) and 32 s (8 atoms, 1,728 k-points, 4 steps) on 16 vCPUs (Intel Xeon).", "r²SCAN single point, 4 runs (spin-polarised, light settings): from 18 s (8 atoms, 392 k-points) to 70 s (16 atoms, 400 k-points) on 16 vCPUs (AMD EPYC), summing to 2.5 min.", "r²SCAN single point with band energies (4 atoms, 3,456 k-points, bands at 338 k-points, spin-polarised): 10 s on 16 vCPUs (AMD EPYC).", "r²SCAN single point with density of states (4 atoms, 2,646 k-points, spin-polarised): 10 s on 16 vCPUs (AMD EPYC).", "r²SCAN+SOC single point with density of states (4 atoms, 2,646 k-points): 37 s on 16 vCPUs (AMD EPYC).", "Together these used 83 vCPU-minutes."]}}